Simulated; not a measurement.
{"formula": "Sr2GaIrO6", "space_group": "P2_1/c", "property": "effective masses", "method": {"name": "r²SCAN without spin–orbit coupling or phonons, as the bare bands' conductivity masses, averaged over each edge's carriers at 300 K", "program": "The DFT code and BoltzTraP2 26.3.1", "known_error": "We have no test on magnets or on bands as narrow as its holes', whose masses depend strongly on the functional, and whose real carriers often hop as small polarons."}, "notes": ["A carrier's mass is the harmonic mean over directions.", "The distance to the next band is the least at one k-point, among the states within 0.1 eV of the edge.", "The masses are averaged over magnetic domains.", "Spin–orbit coupling on its heavy atoms can change the masses markedly.", "The moments are held in their order, which a real crystal may have lost at 300 K. Another order, even of nearly the same energy, can halve or double a heavy mass.", "The remaining notes are on the crystal's structure and ground state.", "The crystal's structure is within 0.1 Å of space group C2/m.", "The ground state's band edges weren't searched for again with spin–orbit coupling, so its gap with that may be too wide. The ground state's two gaps alone don't show whether spin–orbit coupling has inverted the bands.", "The magnetic orders were compared without spin–orbit coupling, which is strong on Ir, and can change which is lowest.", "r²SCAN can choose the wrong magnetic order, or give one to a crystal that really has none."], "caution": "Some of these results are doubtful; see the notes after them.", "structure": {"cell": {"a": 5.562, "b": 5.5, "c": 9.588, "beta": 125.4}, "sites": [["Sr", "4e", 0.2511, -0.0002, 0.7498], ["Ga", "2a", 0, 0, 0], ["Ir", "2d", 0.5, 0, 0.5], ["O", "4e", 0.1963, 0.002, 0.2475], ["O", "4e", 0.2799, 0.7455, 0.0241], ["O", "4e", 0.278, 0.247, 0.0297]], "relaxed_in": "r²SCAN", "starting_structure": "a calculated one from the Alexandria database"}, "values": {"electron_mass_mₑ": 2.6, "electron_masses_by_direction_mₑ": {"at 9° from the normal to the ab plane": 2.1, "at 9° from a": 2.8, "along b": 3.1}, "electron_density_of_states_mass_mₑ": 2.4, "effective_density_of_conduction_states_at_300_K_per_cm3": 9.2e+19, "distance_to_the_next_conduction_band_of_its_spin_eV": 0.01, "hole_mass_mₑ": 5.2, "hole_masses_by_direction_mₑ": {"at 7° from the normal to the ab plane": 4.3, "at 7° from a": 5.7, "along b": 6.2}, "hole_density_of_states_mass_mₑ": 5.7, "effective_density_of_valence_states_at_300_K_per_cm3": 3.4e+20, "distance_to_the_next_valence_band_of_its_spin_eV": 0.0}, "ground_state": {"method": "r²SCAN", "program": "dft", "energy_above_hull_meV_per_atom": 16, "magnetic_order": "antiferromagnetic"}, "notes_on_the_results": {"notes": ["The gap of these bands, 0.14 eV, is well under HSE06's, 1.36, but HSE06 can overstate the gaps of such compounds, so either may be the nearer.", "The real crystal may be a metal, without these band edges.", "The magnetic cell is twice as large as the crystal's primitive cell. That folds the bands, so the next band can be the same one, brought from another wavevector.", "The remaining notes are on the crystal's structure and ground state.", "In its magnetic order, a distortion strains the crystal by up to 0.2% and shifts atoms by up to 0.04 Å, which is averaged out in the structure that is given.", "Without a U, the gap in r²SCAN of a compound with moments on an open d shell can be several times too narrow.", "By the formula's charges, its Ir has four 5d electrons, and in an octahedron spin–orbit coupling usually leaves such an ion with no moment (J = 0). So the real crystal may well have no moments on Ir, and no order of them. In our tests K₂OsBr₆ and Ba₂YIrO₆ kept their moments even with the coupling, though both are really non-magnetic (Warzanowski et al., doi:10.1103/PhysRevB.108.125120, 2023; and Hammerath et al., arXiv:1707.06027, 2017)."]}, "run_times": {"this_property": ["r²SCAN single point with band energies, 6 runs (40 atoms, 90 k-points, spin-polarised): from 39 s (bands at 1 k-point) to 5.2 min (bands at 320 k-points) on 16 vCPUs (AMD EPYC), summing to 17 min.", "BoltzTraP2, band interpolation and Boltzmann transport (40 atoms, 16 bands, 571 irreducible k-points): 8 s on 4 vCPUs (AMD EPYC).", "Together these used 4.5 vCPU-hours."]}}